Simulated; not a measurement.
{"material": "amorphous SiO₂/largely crystalline HfO₂ with an oxide layer of Mo", "family": "dipole layers between amorphous silica and largely crystalline hafnia", "design": {"dopant": "Mo", "codopant": null, "share": 50}, "added_cations_1e14_per_cm2": {"Mo": 7.26}, "method": "Learned potentials made this structure. NEP89 quenched the two films, and PET-MAD relaxed them, and then, with every mass set to 25 u, melted the middle of the stack at 5000 K, held it at 3200 K for 4.5 ps, cooled it to 1400 K in 9 ps and then to 100 K, and relaxed it. r²SCAN at 500 eV (PAW, Γ point, dipole correction) then relaxed it for up to 12 steps, towards 0.12 eV/Å. Atoms tagged 0 stayed where the potentials put them, and those tagged 2 moved as one body. The undoped stacks' and crystalline oxides' values were calculated beforehand in the DFT code, with the same PAW files. A threshold shift is the vacuum step of a blank, which is the same stack with a layer of HfO₂, less this stack's.", "check_against_measurements": "This method missed its check: for six elements, differences between mean shifts were 0.32 V off, where 0.25 was allowed and predicting no change gives 0.44. That supports a large change's direction, and not its size. The other quantities are unchecked. No measured shift was compared for Mo.", "limits": "There is no silicon channel, gate metal or fixed charge, and the layer was put at the interface by hand. The potentials have no explicit long-range electrostatics. PET-MAD's energies favour large dipoles more than r²SCAN's do, so it probably exaggerates differences between layers. The slab's free faces can set its gap. The melt's height is fixed by an assumed volume for each oxide, which the added thickness mostly repeats.", "note": "This is one small glass. Its step scatters from glass to glass by 0.6 to 1.2 V, depending on the layer, so only the mean of many is a prediction. A state's shares are as the DFT code divides it among the atoms, and another division would give other shares.", "zero_of_the_shifts": "The blank only adds HfO₂ to HfO₂, which should shift nothing, yet its vacuum step lies 0.26 ± 0.05 V from that of the stack with no layer, for an unknown cause. So the zero of these shifts is unsure by about that much, and those from the blank were mostly more negative than the measured ones. This layer's mean shift is negative from the blank and positive from the stack with no layer, so the calculation doesn't show which way it moves a threshold.", "threshold_shift_of_all_cells_V": {"mean": -0.252, "standard_error": 0.083, "cells": 124, "mean_from_the_stack_with_no_layer": 0.008}, "r2SCAN": {"vacuum_step_hafnia_less_silica_eV": -0.164, "slab_gap_eV": 1.626, "highest_filled_state_shares": {"Si": 0.0, "O": 0.96, "Hf": 0.04, "Mo": 0.0}, "lowest_empty_state_shares": {"Si": 0.03, "O": 0.4, "Hf": 0.0, "Mo": 0.57}, "threshold_shift_V": -1.452, "largest_force_left_eV_per_angstrom": 0.114, "dopants": {"Mo": {"effective_coordination_number": 4.08, "oxygen_bond_angstrom": 1.803, "share_of_its_oxygens_on_Si": 0.18, "share_of_its_oxygens_on_Hf": 0.56}}, "Si_O_Si_bridges": 42, "oxygens_on_one_Si": 12, "O_O_bonds": 0}, "structure_from_the_learned_potentials": {"cell_angstrom": [10.5, 10.5, 31.0], "elements": "Si O Si O O O O O O Si O O O O Si Si O Si O Si O O O O Si O Si Si O O Si O O Si Si Si O O O Si O Si O O O Si Si Si Si O O O O O O O O O O O Si Si O O Si O O Si O O O O Hf O O O O O O O O O O O Hf Hf Hf O Hf O O O O O Hf Hf O O Hf O Hf O O O Hf O O O O Hf Hf O O Hf O O O O Hf Hf O O Hf Hf O O Hf O O Hf O O O Hf Hf O O O Hf O Hf O Hf O O O O Mo Mo Mo Mo Mo O O O O O O Mo O Mo O O Mo O O O O O O O O O O O O", "tags": "11101010110010101110000110000110000010011010110111100110111000100001110011112122211211121222111221212222121122212221211121121112211112211221222211111111111111111111111111111111", "positions_angstrom": [[3.462, 9.533, 11.754], [7.951, 0.084, 10.167], [1.17, 7.875, 13.001], [9.895, 1.526, 6.289], [4.454, 2.893, 10.372], [2.95, 8.216, 5.567], [7.703, 4.573, 12.728], [3.954, 6.67, 8.992], [5.106, 3.853, 14.064], [3.546, 3.422, 14.162], [7.539, 0.433, 5.521], [5.524, 9.154, 5.492], [9.127, 2.446, 11.66], [8.316, 4.594, 7.933], [6.0, 8.0, 11.693], [4.426, 3.384, 8.815], [10.131, 8.337, 12.755], [7.22, 4.375, 9.054], [1.21, 7.08, 14.386], [0.412, 2.685, 6.832], [1.203, 8.597, 7.478], [1.874, 0.763, 8.457], [1.94, 2.366, 6.416], [5.768, 8.126, 10.059], [9.059, 0.837, 11.153], [10.326, 4.081, 6.267], [7.068, 9.426, 5.962], [8.041, 10.284, 8.562], [0.317, 2.795, 8.461], [3.277, 8.901, 10.25], [8.211, 8.993, 16.069], [9.375, 7.399, 7.513], [2.1, 6.208, 7.061], [9.219, 7.242, 5.895], [4.06, 9.236, 6.222], [2.875, 1.327, 7.267], [7.546, 8.388, 12.001], [3.12, 4.274, 8.487], [8.546, 5.795, 5.57], [3.285, 2.202, 11.293], [2.242, 9.084, 12.737], [1.636, 7.568, 6.289], [5.754, 6.563, 12.392], [5.764, 4.244, 8.462], [8.908, 0.057, 12.556], [8.684, 8.995, 12.968], [8.265, 1.59, 6.398], [4.352, 8.21, 9.245], [0.49, 6.539, 10.528], [1.896, 2.462, 10.511], [3.518, 0.629, 11.546], [0.289, 7.352, 5.362], [3.415, 0.221, 6.223], [7.522, 5.445, 10.249], [1.44, 6.852, 11.769], [9.588, 9.929, 8.226], [7.635, 3.104, 9.987], [10.463, 0.764, 10.338], [4.904, 9.04, 12.327], [7.849, 1.303, 7.976], [10.303, 8.498, 8.276], [2.657, 5.803, 8.536], [1.366, 5.768, 9.46], [7.112, 9.356, 7.594], [8.732, 4.411, 6.389], [4.313, 8.902, 7.773], [8.168, 8.371, 5.361], [0.974, 1.681, 9.461], [8.188, 8.659, 14.484], [10.395, 7.877, 9.801], [4.19, 2.051, 7.912], [7.878, 3.098, 5.896], [8.57, 9.075, 19.827], [2.246, 9.208, 15.789], [1.626, 3.562, 20.627], [2.19, 9.283, 18.556], [0.747, 4.397, 25.638], [4.213, 5.975, 22.069], [4.249, 4.398, 25.638], [0.748, 9.647, 25.639], [9.5, 1.988, 23.629], [1.039, 0.839, 17.144], [7.781, 6.012, 21.974], [7.748, 9.646, 25.638], [2.662, 2.056, 17.104], [9.549, 1.006, 17.755], [5.963, 6.898, 21.525], [4.25, 9.646, 25.638], [2.701, 7.144, 21.453], [5.999, 9.963, 23.819], [5.997, 1.99, 23.629], [9.5, 9.963, 23.818], [6.997, 8.584, 20.943], [2.348, 0.95, 19.864], [9.343, 1.688, 21.462], [2.498, 8.496, 25.209], [4.245, 7.206, 25.576], [7.63, 4.908, 15.256], [9.5, 3.246, 25.211], [6.497, 2.914, 19.468], [4.249, 5.831, 24.108], [7.751, 4.397, 25.639], [7.751, 7.204, 25.579], [4.25, 1.956, 25.586], [1.836, 4.6, 19.0], [2.498, 4.715, 23.82], [4.504, 8.431, 21.369], [5.263, 6.643, 15.368], [9.5, 4.71, 23.816], [5.999, 3.246, 25.212], [9.5, 8.495, 25.21], [2.759, 6.169, 19.738], [0.749, 7.204, 25.583], [4.25, 0.584, 24.113], [2.493, 7.242, 23.625], [10.164, 1.501, 19.582], [0.75, 1.956, 25.584], [1.544, 3.768, 17.109], [6.133, 5.457, 13.991], [1.278, 5.506, 15.576], [2.501, 1.994, 23.631], [4.958, 7.771, 17.993], [9.571, 5.507, 21.13], [2.499, 3.248, 25.213], [0.827, 6.089, 21.915], [9.775, 9.937, 21.082], [2.679, 2.162, 21.523], [6.0, 4.714, 23.821], [6.0, 7.239, 23.627], [5.697, 10.187, 21.323], [4.354, 3.348, 21.067], [0.497, 7.528, 17.101], [1.696, 8.953, 21.116], [7.75, 0.581, 24.111], [0.748, 5.833, 24.109], [2.717, 4.738, 14.522], [9.153, 3.599, 21.195], [7.749, 1.954, 25.581], [0.75, 0.583, 24.112], [7.799, 5.2, 18.188], [7.751, 5.83, 24.109], [9.502, 7.239, 23.627], [5.999, 8.496, 25.209], [2.5, 9.967, 23.821], [5.541, 0.161, 19.439], [2.74, 6.18, 16.946], [9.882, 5.365, 16.553], [5.161, 3.921, 19.575], [1.168, 9.174, 17.086], [5.885, 0.301, 17.608], [8.551, 4.185, 11.293], [8.91, 3.604, 15.27], [10.335, 9.589, 18.761], [6.466, 1.806, 17.151], [0.863, 1.045, 21.904], [5.823, 5.528, 20.064], [3.293, 2.3, 15.293], [10.398, 5.239, 19.143], [1.021, 10.242, 20.137], [3.569, 3.229, 18.596], [9.113, 6.191, 17.934], [9.963, 5.342, 11.089], [9.062, 7.133, 19.715], [4.531, 6.443, 17.017], [5.161, 4.944, 17.689], [6.73, 9.655, 16.368], [4.154, 0.725, 22.007], [4.171, 0.491, 17.192], [8.28, 7.722, 17.114], [8.308, 2.36, 14.315], [10.444, 4.13, 14.497], [9.544, 9.91, 16.337], [7.921, 10.474, 18.53], [7.568, 0.703, 21.84], [3.131, 2.905, 12.706], [9.149, 2.729, 16.864]]}, "structure_after_r2SCAN": {"cell_angstrom": [10.5, 10.5, 31.0], "elements": "Si O Si O O O O O O Si O O O O Si Si O Si O Si O O O O Si O Si Si O O Si O O Si Si Si O O O Si O Si O O O Si Si Si Si O O O O O O O O O O O Si Si O O Si O O Si O O O O Hf O O O O O O O O O O O Hf Hf Hf O Hf O O O O O Hf Hf O O Hf O Hf O O O Hf O O O O Hf Hf O O Hf O O O O Hf Hf O O Hf Hf O O Hf O O Hf O O O Hf Hf O O O Hf O Hf O Hf O O O O Mo Mo Mo Mo Mo O O O O O O Mo O Mo O O Mo O O O O O O O O O O O O", "tags": "11101010110010101110000110000110000010011010110111100110111000100001110011112122211211121222111221212222121122212221211121121112211112211221222211111111111111111111111111111111", "positions_angstrom": [[3.423, 9.658, 11.706], [7.96, 0.121, 10.164], [1.097, 8.145, 13.0], [9.895, 1.526, 6.289], [4.465, 2.976, 10.387], [2.95, 8.216, 5.567], [7.681, 4.661, 12.745], [3.954, 6.67, 8.992], [5.144, 4.098, 14.126], [3.555, 3.761, 14.145], [7.539, 0.433, 5.521], [5.524, 9.154, 5.492], [9.159, 2.572, 11.622], [8.316, 4.594, 7.933], [5.962, 8.137, 11.721], [4.426, 3.384, 8.815], [10.033, 8.519, 12.764], [7.218, 4.379, 9.055], [1.269, 7.556, 14.462], [0.412, 2.685, 6.832], [1.203, 8.597, 7.478], [1.874, 0.763, 8.457], [1.94, 2.366, 6.416], [5.764, 8.236, 10.076], [9.046, 0.96, 11.112], [10.326, 4.081, 6.267], [7.068, 9.426, 5.962], [8.041, 10.284, 8.562], [0.317, 2.795, 8.461], [3.27, 8.964, 10.224], [8.35, 9.742, 16.166], [9.375, 7.399, 7.513], [2.1, 6.208, 7.061], [9.219, 7.242, 5.895], [4.06, 9.236, 6.222], [2.875, 1.327, 7.267], [7.441, 8.596, 12.209], [3.12, 4.274, 8.487], [8.546, 5.795, 5.57], [3.305, 2.313, 11.334], [2.125, 9.351, 12.618], [1.636, 7.568, 6.289], [5.757, 6.648, 12.295], [5.764, 4.244, 8.462], [8.867, 0.287, 12.555], [8.641, 9.266, 13.064], [8.265, 1.59, 6.398], [4.345, 8.224, 9.251], [0.513, 6.609, 10.583], [1.912, 2.502, 10.528], [3.59, 0.745, 11.521], [0.289, 7.352, 5.362], [3.415, 0.221, 6.223], [7.52, 5.488, 10.214], [1.373, 7.01, 11.862], [9.588, 9.929, 8.226], [7.622, 3.142, 10.017], [10.46, 0.82, 10.332], [4.806, 9.101, 12.347], [7.849, 1.303, 7.976], [10.303, 8.498, 8.276], [2.657, 5.803, 8.536], [1.434, 5.833, 9.549], [7.112, 9.356, 7.594], [8.732, 4.411, 6.389], [4.313, 8.902, 7.773], [8.168, 8.371, 5.361], [1.001, 1.709, 9.47], [8.304, 9.197, 14.639], [10.396, 7.904, 9.802], [4.19, 2.051, 7.912], [7.878, 3.098, 5.896], [8.734, 9.884, 19.94], [2.299, 9.914, 15.86], [1.782, 4.531, 20.694], [2.321, 10.236, 18.638], [0.86, 5.392, 25.692], [4.322, 6.932, 22.116], [4.361, 5.392, 25.692], [0.861, 10.641, 25.693], [9.613, 2.983, 23.683], [1.107, 1.642, 17.228], [7.9, 6.954, 22.026], [7.861, 10.64, 25.692], [2.768, 2.777, 17.306], [9.632, 1.808, 17.835], [6.082, 7.834, 21.581], [4.362, 10.641, 25.692], [2.812, 8.075, 21.497], [6.112, 10.958, 23.873], [6.11, 2.985, 23.683], [9.612, 10.958, 23.872], [7.131, 9.522, 21.036], [2.426, 1.95, 19.857], [9.454, 2.614, 21.526], [2.61, 9.49, 25.263], [4.358, 8.2, 25.63], [7.754, 5.483, 15.197], [9.612, 4.241, 25.265], [6.639, 3.826, 19.575], [4.362, 6.826, 24.162], [7.863, 5.391, 25.693], [7.864, 8.199, 25.633], [4.363, 2.951, 25.639], [2.008, 5.51, 19.05], [2.611, 5.71, 23.874], [4.629, 9.372, 21.399], [5.35, 7.091, 15.186], [9.612, 5.705, 23.87], [6.112, 4.24, 25.266], [9.612, 9.49, 25.264], [2.866, 7.12, 19.76], [0.861, 8.199, 25.636], [4.363, 1.579, 24.167], [2.606, 8.236, 23.679], [10.238, 2.372, 19.632], [0.862, 2.95, 25.638], [1.68, 4.515, 17.186], [6.171, 5.699, 13.968], [1.474, 5.915, 15.545], [2.613, 2.988, 23.684], [5.062, 8.595, 17.681], [9.692, 6.423, 21.199], [2.611, 4.242, 25.267], [0.945, 7.056, 21.962], [9.916, 10.841, 21.167], [2.813, 3.108, 21.579], [6.113, 5.708, 23.874], [6.112, 8.234, 23.681], [5.826, 11.124, 21.392], [4.493, 4.316, 21.158], [0.587, 8.38, 17.406], [1.862, 9.935, 21.191], [7.863, 1.576, 24.165], [0.861, 6.828, 24.163], [2.803, 5.173, 14.311], [9.283, 4.516, 21.238], [7.862, 2.949, 25.635], [0.863, 1.578, 24.166], [8.007, 6.022, 18.215], [7.864, 6.825, 24.163], [9.615, 8.233, 23.681], [6.111, 9.491, 25.262], [2.613, 10.962, 23.875], [5.715, 1.089, 19.498], [2.878, 6.831, 16.849], [10.049, 6.212, 16.504], [5.304, 4.838, 19.655], [1.264, 9.993, 17.192], [6.119, 1.166, 17.681], [8.543, 4.287, 11.309], [9.046, 4.204, 15.383], [10.468, 10.48, 18.867], [6.778, 2.654, 17.244], [0.998, 1.99, 21.938], [5.933, 6.474, 20.088], [3.176, 2.856, 15.418], [10.558, 6.086, 19.184], [1.147, 11.178, 20.206], [3.727, 4.14, 18.671], [9.34, 6.992, 17.949], [9.961, 5.44, 11.123], [9.211, 7.966, 19.789], [4.666, 7.156, 16.871], [5.349, 5.779, 17.712], [6.92, 10.522, 16.4], [4.272, 1.684, 22.04], [4.411, 1.407, 17.266], [8.389, 8.519, 17.246], [8.493, 2.808, 14.614], [10.582, 4.616, 14.564], [9.679, 10.671, 16.408], [8.046, 11.235, 18.61], [7.686, 1.657, 21.908], [3.186, 3.041, 12.744], [9.342, 3.632, 17.07]]}, "run_times": ["melt and quench of 2 cells with the learned potential PET-MAD, 64 runs (176 atoms): 2,245 to 7,920 s each on 4 vCPUs (AMD EPYC, Intel Xeon).", "r²SCAN relaxation, 128 runs (176 atoms): 134 to 1,519 s each on 16 vCPUs (AMD EPYC, Intel Xeon).", "HSE06 single point, 4 runs (176 atoms): 613 to 1,022 s each on 16 vCPUs (AMD EPYC, Intel Xeon)."]}